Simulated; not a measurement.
{"formula": "KYS2", "space_group": "R-3m", "property": "refractive index and optical absorption", "method": {"name": "r²SCAN+rVV10 by independent particles, moved to HSE06's gap, without excitons, local fields, phonons or spin–orbit coupling", "program": "dft", "known_error": "In our tests on 54 crystals with direct gaps over 1.2 eV, it missed the refractive index measured below the gap by 3% on average, while Abbe numbers were about a quarter too high, and absorption near the edge was often only half the measured."}, "notes": ["The onsets share the error of HSE06's gap. In our tests on 150 semiconductors to which it gave 1 to 4 eV, HSE06 missed the measured gap by 0.3 eV on average, and was up to about 1 eV too narrow in ionic ones.", "Coordinates of k are in the reciprocal axes of the conventional cell.", "The remaining notes are on the crystal's structure and ground state.", "The gap in r²SCAN+rVV10 is typically 20 to 30% too narrow, by our tests."], "values": {"refractive_index_at_long_wavelengths": 2.14, "electronic_permittivity": 4.56, "refractive_index_at_589_nm": 2.23, "refractive_index_at_589_nm_by_polarisation": {"across c": 2.27, "along c": 2.15}, "birefringence_at_long_wavelengths": 0.092, "birefringence_at_589_nm": 0.114, "abbe_number": 17, "onset_of_direct_absorption_at_1_per_μm_eV": 4.06, "onset_above_band_gap_eV": 0.78, "onset_of_direct_absorption_at_10_per_μm_eV": 4.11, "direct_absorption_at_589_nm_per_μm": 0, "efficiency_of_an_ideal_solar_cell_0.5_μm_thick_by_direct_absorption_percent": 0.0}, "structure": {"cell": {"a": 4.025, "c": 21.805}, "sites": [["K", "3a", 0, 0, 0], ["Y", "3b", 0, 0, 0.5], ["S", "6c", 0, 0, 0.2348]], "relaxed_in": "r²SCAN+rVV10", "starting_structure": "a measured one from the Crystallography Open Database"}, "measured": ["The measured optical gap is 4.01 eV, at room temperature, from photoluminescence excitation spectra, on an Eu-doped single crystal, taken here to be of the form with space group R-3m (Jarý et al., Materials, 2015).", "A measured optical gap includes the effect of vibrations, which usually narrow it, by as much as 1 eV in the widest gaps. The exciton's binding lowers it too, and only some calculations include that. It can lie above a calculated one where the gap is indirect or forbidden, or where it is read from a Tauc plot, which depends on the kind of transition that is assumed."], "ground_state": {"method": "r²SCAN+rVV10", "program": "dft", "energy_above_hull_meV_per_atom": 0, "magnetic_order": "none"}, "notes_on_the_results": {"notes": ["Every transition is moved up by 0.68 eV, which makes the least direct gap 4.06 eV, as in HSE06. The band gap in HSE06 is 3.28 eV, and without phonons nothing is absorbed between the two.", "The transition across r²SCAN+rVV10's least direct gap, at the zone-boundary point k = (0, 0.5, 1), is allowed: its Kane energy 2|p|²/m is 2.14 eV, as a mean over polarisations (3.2 across c and 0.00 along c). Another strong transition lies only 0.04 eV higher, and isn't counted.", "The polarisations' onsets lie close together: their spread, from where one reaches 1 per μm to where all do, is 0.01 eV.", "Up to 11 eV, the mean ε₂, smoothed, has peaks of 7.4 at 4.7 eV, 7.7 at 7.1 eV and 7.5 at 8.2 eV."]}, "run_times": {"this_property": ["HSE06 single point with band energies (4 atoms, 108 k-points, bands at 2 k-points): 9 s on 16 vCPUs (AMD EPYC).", "r²SCAN+rVV10 single point with independent-particle optics, 2 runs (4 atoms, 196 k-points): 7 s (1 k-point for the optics, 14 empty bands) and 24 s (25 empty bands) on 4 vCPUs (AMD EPYC).", "Together these used 4.5 vCPU-minutes."]}}